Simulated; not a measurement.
{"formula": "TaV3Mn4", "space_group": "Pmmm", "property": "magnetocrystalline anisotropy and orbital moments", "method": {"name": "r²SCAN with spin–orbit coupling, in the projected form, by second variation, summed by tetrahedra", "program": "dft", "known_error": "On 20 ferromagnetic metals in our tests, given their measured structures and orders, it had the measured easy direction for 16 and the anisotropy constant within a factor of two for 10, but another order can reverse its sign. r²SCAN has no unique form for spins that can tilt. On 60 random magnets with small cells, in the DFT code but with smearing, older PAW data and coarser k-meshes, the spin–orbit part in its multicollinear form, which we trust less, differed from the projected form's by a median of 21%, and had the other sign for 6. In the projected form, second variation came within 10% of self-consistent runs for 56 of the 58 of those that had both."}, "notes": ["With so heavy an element, second variation can be a third off a self-consistent result.", "The anisotropy is for 0 K, and includes the dipolar energy. We haven't tested the orbital moments against measurements.", "The remaining notes are on the crystal's structure and ground state.", "r²SCAN can give a metal moments that are too large, or that the real one lacks, and can choose the wrong order.", "r²SCAN's large moments on V made several metals' volumes over 5% too large in our tests."], "values": {"anisotropy_constant_MJ_per_m3": 0.72, "anisotropy_energy_meV_per_magnetic_atom": 0.07, "easy_axis": "a", "hard_axis": "b", "direction_is_clear_of_the_k_point_error": true, "spin_magnetisation_T": 0.17, "orbital_moments_μB": {"spins along a": {"Ta": -0.04, "V1": -0.025, "V2": -0.039, "Mn1": 0.012, "Mn2": 0.01, "Mn3": 0.009}, "spins along c": {"Ta": -0.05, "V1": -0.027, "V2": -0.033, "Mn1": 0.014, "Mn2": 0.008, "Mn3": 0.007}}}, "structure": {"cell": {"a": 3, "b": 4.239, "c": 8.547}, "sites": [["Ta", "1a", 0, 0, 0], ["V", "1c", 0, 0, 0.5], ["V", "2r", 0, 0.5, 0.2515], ["Mn", "1f", 0.5, 0.5, 0], ["Mn", "1h", 0.5, 0.5, 0.5], ["Mn", "2s", 0.5, 0, 0.2583]], "relaxed_in": "r²SCAN", "starting_structure": "a calculated one from the Alexandria database"}, "ground_state": {"method": "r²SCAN", "program": "dft", "energy_above_hull_meV_per_atom": 57, "magnetic_order": "ferrimagnetic"}, "notes_on_the_results": {"notes": ["In the calculated order, spins are opposed in all of the Mn3–V1 pairs at 2.55 Å and in all of the Mn2–V1 pairs at 2.60 Å. An element's sites are numbered as they come in the structure. The real crystal's pattern can be another.", "Spin–orbit coupling is added to the collinear state by second variation. In r²SCAN the spin moments within atomic spheres are Ta −0.62, V1 −1.93, V2 −1.97, Mn1 1.98, Mn2 2.79, Mn3 2.54 μB. The magnetic atoms are taken to be those of V1, V2, Mn1, Mn2 and Mn3.", "The easiest direction is a. Spins along c cost 0.070 meV per magnetic atom more, and along b, the hardest, 0.291. The barrier between the first two is K = 0.72 MJ/m³, to within about 0.11 from the k-points and how they are summed.", "In meV per magnetic atom, the energy along c less that along a is made of +0.066 from spin–orbit coupling in second variation with smearing, +0.003 from removing the smearing and +0.000 from the dipolar fields between the atoms (without a sample's shape). Half the change in each element's spin–orbit energy is Ta +0.074, V −0.019, Mn −0.009. That splits what two elements cause together equally between them, and would add up to the first part if second order were exact.", "Orbital moments are means over a site's atoms, projected on orthogonalised (Löwdin) atomic orbitals, in second variation, and positive where parallel to the atom's spin.", "The anisotropy field 2|K|/M would be 10.7 T and the hardness 5.62, but no field, magnetic hardness or energy product is given as a value where μ₀M is under 0.2 T.", "The dipolar part is summed over the spin density of the run without spin–orbit coupling. It leaves out each atom's field on itself, taking an atom to be all the points that lie nearest to it.", "In its projected form, r²SCAN sees the spin density only along the direction that is being tested, so a tilt of the spins away from that direction has no exchange field.", "The finest k-mesh has 13,230 points. The directions' energies are summed on it by tetrahedra, which have no smearing but converge more slowly with the k-mesh. The density, the spin and orbital moments and the elements' shares have a Gaussian smearing of 0.1 eV. The PAW data and the cutoff, of 528 eV, are the defaults of the DFT code."]}, "run_times": {"this_property": ["r²SCAN single point (8 atoms, 490 k-points, spin-polarised): 32 s on 4 vCPUs (Intel Xeon).", "NumPy and SciPy, dipolar sum over the spin density: 3 s on 4 vCPUs (Intel Xeon).", "r²SCAN single point with force-theorem magnetic anisotropy, continued from the converged state, 2 runs (8 atoms, 490 k-points, spin-polarised): 5.0 min (3,920-point k-mesh for the non-self-consistent bands) and 12 min (13,230-point k-mesh for the non-self-consistent bands) on 4 vCPUs (Intel Xeon).", "Together these used 71 vCPU-minutes."]}}